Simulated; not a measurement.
{"formula": "Y2WCrSi2C", "space_group": "Cm", "property": "electric field gradients and quadrupole couplings", "method": {"name": "r²SCAN", "program": "dft", "known_error": "In our tests on 74 crystals, none a known magnet or with a U, 83 quadrupole couplings lay typically 10% from the measured ones, but small ones can be far off, and in four salts with nearly degenerate d orbitals Fe's Mössbauer splittings were mostly 1.6 to 3 times too large."}, "notes": ["The gradients are for atoms at rest. Vzz is the tensor's principal value of largest size. A coupling is the size of eQVzz/h, for the isotope's tabulated quadrupole moment Q (Stone, IAEA, INDC(NDS)-0833, 2021). A site's number counts its element's sites in the structure's order.", "Spin–orbit coupling is left out, which can move the gradients at and beside W. In our tests it moved some heavy elements' by next to nothing, and Bi's in Bi₂Se₃ by over half.", "We haven't compared a gradient at W with measurement, so the known error doesn't cover it.", "The gradients are those of the magnetic state, whose order, uneven filling of the orbitals or slight distortion can give a site a gradient or an asymmetry that the structure's symmetry forbids. Where it makes a site's atoms differ, the largest is given. An NQR line leaves out the hyperfine field of that order, which would split it.", "The remaining notes are on the crystal's structure and ground state.", "r²SCAN puts the magnetic metals Cr, Fe and Co too low in energy beside many of their compounds, so one that has been made can seem unstable, most of all where that element is among its competing phases.", "r²SCAN can give a metal moments that are too large, or that the real one lacks, and can choose the wrong order."], "caution": "Some of these results are doubtful; see the notes after them.", "structure": {"cell": {"a": 10.81, "b": 3.798, "c": 7.055, "beta": 125.54}, "sites": [["Y", "2a", 0, 0, 0], ["Y", "2a", 0.147, 0, 0.589], ["W", "2a", 0.3669, 0, 0.2154], ["Cr", "2a", 0.7793, 0, 0.373], ["Si", "2a", 0.4322, 0, 0.6212], ["Si", "2a", 0.7043, 0, 0.9614], ["C", "2a", 0.579, 0, 0.2975]], "relaxed_in": "r²SCAN", "starting_structure": "a calculated one from the Open Quantum Materials Database"}, "values": {"sites": {"Y1": {"Vzz_1e21_V_per_m2": -1.4, "asymmetry": 0.56}, "Y2": {"Vzz_1e21_V_per_m2": 2.49, "asymmetry": 0.54}, "W": {"Vzz_1e21_V_per_m2": -23.9, "asymmetry": 0.55}, "Cr": {"Vzz_1e21_V_per_m2": -4.19, "asymmetry": 0.42, "Vzz_axis": "at 21° to its shortest bond (to C)", "isotope": "53Cr", "quadrupole_coupling_size_MHz": 15.2, "highest_NQR_line_MHz": 7.83}, "Si1": {"Vzz_1e21_V_per_m2": 2.81, "asymmetry": 0.27}, "Si2": {"Vzz_1e21_V_per_m2": 2.33, "asymmetry": 0.95}, "C": {"Vzz_1e21_V_per_m2": -3.02, "asymmetry": 0.53}}}, "ground_state": {"method": "r²SCAN", "program": "dft", "energy_above_hull_meV_per_atom": 25, "magnetic_order": "ferromagnetic"}, "notes_on_the_results": {"notes": ["By Löwdin's projections, Cr's d orbitals hold 5.17 electrons, and dxy + dx²−y² − (dxz + dyz)/2 − dz² is +0.09, with z along the axis of Vzz. These counts move charge from anions to cations, so they compare only between sites with like neighbours, and to about 0.03 electron. A positive imbalance makes Vzz more positive, but uneven p orbitals, which aren't counted, often outweigh it.", "At Y1, Y2, W, Si1, Si2 and C, a coarser mesh of k-points may change the gradient by up to a quarter, or by 0.04 × 10²¹ V/m² where it is small.", "Where the asymmetry is near 1, Vzz's sign and axis say little."]}, "run_times": {"this_property": ["r²SCAN single point with electric field gradients, 2 runs (7 atoms, spin-polarised): 95 s (1,728 k-points) and 3.5 min (3,600 k-points) on 16 vCPUs (AMD EPYC).", "r²SCAN single point (7 atoms, 900 k-points, spin-polarised): 73 s on 16 vCPUs (AMD EPYC).", "Together these used 1.7 vCPU-hours."]}}